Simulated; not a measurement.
{"formula": "ZnHfF6", "space_group": "Fm-3m", "property": "refractive index and optical absorption", "method": {"name": "r²SCAN by independent particles, moved to HSE06's gap, without excitons, local fields, phonons or spin–orbit coupling", "program": "dft", "known_error": "In our tests on 54 crystals with direct gaps over 1.2 eV, it missed the refractive index measured below the gap by 3% on average, while Abbe numbers were about a quarter too high, and absorption near the edge was often only half the measured."}, "notes": ["The onsets rest on HSE06's gap, which is too narrow in such halides, and leave out excitons, which lower a real edge and so take back part of that error. In our tests on five, that gap lay from 1.5 eV under the measured edge of absorption to 0.3 above it.", "Coordinates of k are in the reciprocal axes of the conventional cell.", "The remaining notes are on the crystal's structure and ground state.", "The gap of a halide in r²SCAN is typically 25 to 35% too narrow, by our tests."], "values": {"refractive_index_at_long_wavelengths": 1.43, "electronic_permittivity": 2.03, "refractive_index_at_589_nm": 1.43, "abbe_number": 88, "onset_of_direct_absorption_at_1_per_μm_eV": 9.19, "onset_above_band_gap_eV": 0.55, "onset_of_direct_absorption_at_10_per_μm_eV": 9.4, "direct_absorption_at_589_nm_per_μm": 0, "efficiency_of_an_ideal_solar_cell_0.5_μm_thick_by_direct_absorption_percent": 0.0}, "structure": {"cell": {"a": 8.029}, "sites": [["Zn", "4a", 0, 0, 0], ["Hf", "4b", 0.5, 0.5, 0.5], ["F", "24e", 0.251, 0, 0]], "relaxed_in": "r²SCAN", "starting_structure": "a calculated one from the Open Quantum Materials Database"}, "ground_state": {"method": "r²SCAN", "program": "dft", "energy_above_hull_meV_per_atom": 14, "magnetic_order": "none"}, "notes_on_the_results": {"notes": ["Every transition is moved up by 1.61 eV, which makes the least direct gap 9.19 eV, as in HSE06. The band gap in HSE06 is 8.64 eV, and without phonons nothing is absorbed between the two.", "The transition across r²SCAN's least direct gap, at a point near k = (0.23, 0.04, 0), is weak: its Kane energy 2|p|²/m is 0.41 eV, as a mean over polarisations. The first transition at that point whose mean Kane energy is 1 eV or more lies 0.82 eV higher.", "Up to 16 eV, the mean ε₂, smoothed, has peaks of 6.3 at 10.7 eV and 2.2 at 13.2 eV.", "Spin–orbit coupling, which is left out, narrows the band gap by 0.07 eV, but hardly changes the least direct one."]}, "run_times": {"this_property": ["HSE06 single point with band energies (8 atoms, 4×4×4 k-mesh, bands at 2 k-points): 13 s on 16 vCPUs (AMD EPYC).", "r²SCAN single point with independent-particle optics, 2 runs (8 atoms, 5×5×5 k-mesh): 7 s (1 k-point for the optics, 27 empty bands) and 29 s (38 empty bands) on 4 vCPUs (AMD EPYC).", "Together these used 5.9 vCPU-minutes."]}}